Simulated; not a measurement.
{"material": "amorphous Ge₁₀P₅Se₇₈Te₇", "family": "infrared chalcogenide glasses", "design": {"base": "Se", "second": "Ge", "second_percent": 10, "third": "Te", "third_percent": 7, "fourth": "P", "fourth_percent": 5}, "nominal_atomic_percent": {"Ge": 10.0, "P": 5.0, "Se": 78.0, "Te": 7.0}, "method": "One cell of this glass, which learned potentials quenched from the melt and DFT then relaxed. One cell's values scatter about the glass's. The melts were cooled under a load, which was chosen to bring six trial glasses near their measured densities. So fast a quench leaves more disorder than a real glass has, and the composition may really crystallise or unmix. VASP then calculated the cells in r²SCAN+rVV10 at one k-point, without spin. A learned potential proposes how the ions follow a strain or a field, and directions in which it slides are pinned. That can leave one cell's modulus a fifth too high. The moduli are Voigt's averages, an upper bound. Neighbours are counted within 0.4 Å of the sum of their covalent radii but not across four-membered rings, and their means are over the atoms. The mean bond length averages each kind of bond's median. The formation energy is from the elements' crystals and molecules, with no correction. The electrons' responses are plain r²SCAN's. The spectrum is of independent electrons on a finer mesh, with the empty bands raised by HSE06's shift. Tauc's line is fitted where α is 100,000 to 400,000 per cm. The index is at 1550 nm, from that spectrum alone. The index leaves out the defects' absorption, below the Tauc gap or under 0.25 eV in r²SCAN. A nearly gapless cell's index can be a fifth from the others'.", "check_against_measurements": {"summary": "Against measurements on chalcogenide films and glasses, this method's mean error, and its root-mean-square error in a change, were: density 3% low and 4% (32 cases, and 1 with no value); Young's modulus 14% low and 20% (32 cases); index 7% high and 11% (18 cases); dielectric constant κ 4% high and 24% (8 cases, and 2 with no value); Tauc gap 22% low and 29% (27 cases). Over amorphous materials of all sorts, they were 1% high and 2% for 50 bond lengths, and 1% high and 13% for 53 coordination numbers. Between like materials the Tauc gap did no better than predicting no change. There were too few cases to judge dielectric constant κ. No formation energy or thermal conductivity was compared.", "properties": {"density": {"bar": "met", "least_change_taken_as_resolved": "10%"}, "Young's modulus": {"bar": "missed, with an error in a change of 20%, against a bar of 13% and 44% for predicting no change", "least_change_taken_as_resolved": "22%"}, "refractive index": {"bar": "missed, with an error in a change of 11%, against a bar of 3.5% and 22% for predicting no change", "least_change_taken_as_resolved": "13%"}, "mean bond length": {"bar": "missed, with an error in a change of 2.7% among films, against a bar of 2% and 22% for predicting no change", "least_change_taken_as_resolved": "4%"}, "mean coordination number": {"bar": "missed, with an error in a change of 13% (15% among films), against a bar of 10% and 69% for predicting no change", "least_change_taken_as_resolved": "17%"}}, "failed": {"Tauc gap, between like materials": "an error in a change of 29%, against a bar of 9% and 24% for predicting no change"}}, "atoms_in_the_cell": {"Ge": 10, "P": 4, "Se": 76, "Te": 7}, "density_g_per_cm3": 4.345, "youngs_modulus_gpa": 12.83, "mean_coordination": 2.289, "mean_bond_length_angstrom": 2.39, "formation_energy_ev_per_atom": 0.001, "static_dielectric_constant": 10.614, "refractive_index": 2.791, "tauc_gap_ev": 1.312, "bulk_modulus_gpa": 10.93, "shear_modulus_gpa": 4.918, "electronic_dielectric_constant": 7.494, "hse06_gap_between_levels_at_gamma_ev": 1.268, "failures": [], "structure_from_the_learned_potential": {"cubic_cell_side_angstrom": 14.491, "positions_angstrom": {"Ge": [[11.946, 3.321, 14.304], [6.195, 1.479, 1.899], [6.2, 8.458, 14.011], [12.913, 0.34, 7.728], [13.617, 11.304, 7.723], [5.552, 12.856, 3.761], [0.253, 2.741, 7.749], [3.847, 10.887, 6.055], [9.989, 6.26, 9.606], [13.677, 2.808, 2.653]], "P": [[8.693, 13.863, 4.026], [12.124, 0.271, 4.312], [5.081, 11.27, 12.257], [10.733, 5.88, 6.301]], "Se": [[13.317, 4.656, 1.196], [3.535, 9.663, 11.864], [7.759, 4.653, 4.925], [3.801, 8.415, 13.839], [3.995, 1.621, 11.525], [4.421, 14.483, 2.495], [12.717, 1.048, 14.204], [7.367, 6.408, 13.417], [9.408, 7.681, 6.191], [2.512, 6.898, 10.178], [3.621, 13.102, 6.962], [0.487, 9.707, 2.757], [10.035, 11.212, 10.754], [0.547, 0.63, 6.704], [6.216, 7.202, 2.893], [11.005, 0.242, 6.295], [12.442, 11.81, 12.844], [4.683, 4.627, 0.481], [9.661, 6.59, 2.051], [5.944, 10.11, 6.934], [6.784, 1.343, 14.029], [6.224, 7.105, 10.643], [2.14, 9.328, 6.601], [2.428, 1.01, 9.948], [5.066, 9.837, 9.085], [3.02, 1.469, 13.69], [9.082, 1.189, 14.202], [4.079, 2.487, 7.315], [9.636, 3.447, 0.361], [10.468, 7.285, 14.438], [4.668, 12.525, 14.123], [12.768, 2.348, 8.99], [0.075, 11.103, 12.11], [2.411, 12.147, 0.124], [7.629, 12.311, 2.735], [6.702, 9.176, 1.719], [1.027, 3.317, 4.097], [4.609, 7.167, 8.918], [6.138, 5.629, 6.431], [14.114, 4.58, 11.594], [8.251, 7.133, 8.217], [5.679, 5.341, 12.191], [7.288, 3.61, 9.147], [13.05, 8.163, 10.587], [1.999, 3.454, 9.189], [10.17, 11.237, 7.088], [14.483, 4.344, 5.94], [4.098, 7.355, 3.808], [8.167, 1.469, 3.24], [14.402, 0.95, 1.36], [11.889, 9.679, 7.482], [4.086, 11.01, 3.703], [1.284, 13.026, 12.759], [10.025, 9.602, 0.086], [7.055, 10.29, 12.679], [2.36, 6.684, 2.204], [12.926, 13.03, 9.238], [11.864, 4.217, 12.131], [9.514, 3.965, 6.284], [1.313, 6.051, 8.416], [5.854, 1.624, 5.767], [10.732, 13.388, 3.102], [9.448, 13.355, 11.612], [14.144, 12.22, 5.549], [5.105, 12.346, 10.389], [12.268, 6.234, 4.652], [11.928, 5.926, 8.156], [12.0, 10.808, 0.439], [11.582, 2.403, 3.621], [9.058, 4.342, 10.644], [5.307, 3.618, 2.522], [13.279, 10.671, 3.961], [11.07, 7.859, 3.451], [0.694, 7.414, 3.609], [8.692, 10.893, 8.888], [10.77, 7.952, 11.149]], "Te": [[14.438, 6.979, 12.375], [6.088, 13.658, 6.341], [3.953, 4.54, 5.822], [7.06, 1.257, 10.012], [9.703, 0.427, 9.637], [1.307, 10.37, 8.788], [2.342, 3.806, 14.425]]}}, "structure_relaxed_by_dft": {"cubic_cell_side_angstrom": 14.358, "positions_angstrom": {"Ge": [[11.919, 3.155, 13.893], [6.037, 1.53, 2.009], [6.134, 8.455, 14.067], [13.018, 0.168, 7.209], [13.849, 11.175, 7.561], [5.56, 12.72, 3.956], [0.183, 2.804, 7.271], [3.608, 10.713, 6.217], [9.823, 6.218, 9.591], [13.566, 2.804, 2.539]], "P": [[8.846, 13.752, 3.678], [12.254, 0.079, 3.797], [5.113, 11.272, 12.255], [10.508, 5.948, 6.265]], "Se": [[13.033, 4.608, 1.082], [3.537, 9.702, 11.865], [7.615, 4.74, 4.792], [3.732, 8.535, 13.888], [3.746, 1.585, 11.196], [4.337, 0.052, 2.812], [13.44, 1.376, 13.481], [7.141, 6.297, 13.459], [9.237, 7.782, 6.247], [2.529, 6.698, 10.176], [2.737, 12.603, 7.164], [0.279, 10.312, 2.391], [10.264, 11.484, 11.022], [0.699, 0.783, 6.161], [5.817, 6.992, 2.788], [11.313, 13.688, 5.742], [12.505, 11.775, 13.723], [4.275, 4.62, 0.573], [9.376, 6.335, 2.075], [5.847, 10.04, 6.908], [6.608, 1.53, 13.994], [6.142, 7.046, 10.7], [2.263, 8.733, 6.708], [2.053, 0.811, 9.832], [5.195, 9.746, 9.113], [3.119, 1.315, 13.483], [8.849, 0.936, 14.135], [4.337, 2.216, 7.408], [9.918, 2.826, 0.753], [10.287, 6.89, 14.302], [4.632, 12.454, 14.171], [12.383, 2.255, 8.156], [14.225, 11.218, 12.11], [2.377, 12.028, 0.144], [7.514, 12.31, 2.545], [6.585, 9.056, 1.953], [1.179, 3.477, 3.751], [4.587, 7.228, 8.915], [5.962, 5.588, 6.326], [13.994, 4.752, 11.352], [8.082, 7.169, 8.247], [5.374, 5.354, 12.241], [7.024, 3.631, 9.255], [12.775, 8.292, 10.519], [1.694, 3.316, 9.042], [10.082, 11.231, 7.295], [0.213, 4.583, 5.584], [3.716, 7.122, 3.783], [8.047, 1.542, 3.301], [13.903, 0.718, 1.344], [11.902, 9.753, 7.279], [4.095, 10.841, 3.851], [1.278, 12.995, 12.607], [9.935, 9.199, 14.285], [7.065, 10.228, 12.729], [2.002, 6.869, 2.088], [13.297, 12.989, 8.975], [11.778, 4.028, 11.691], [9.296, 4.029, 6.238], [1.326, 5.91, 8.404], [6.226, 1.559, 6.01], [10.682, 13.599, 2.322], [10.476, 13.974, 10.991], [0.569, 11.875, 5.55], [5.291, 12.427, 10.477], [12.012, 6.316, 4.584], [11.751, 5.898, 8.094], [12.136, 9.937, 0.706], [11.82, 2.318, 4.067], [8.837, 4.34, 10.672], [4.949, 3.61, 2.612], [13.109, 11.079, 3.928], [10.626, 7.805, 3.391], [0.315, 7.99, 3.149], [8.863, 10.927, 9.325], [10.528, 7.821, 11.206]], "Te": [[14.073, 7.088, 12.355], [6.466, 13.435, 6.338], [3.923, 4.196, 5.892], [6.896, 1.253, 10.114], [9.241, 0.284, 8.956], [1.127, 9.601, 8.825], [2.09, 3.488, 14.287]]}}, "run_times": ["melt and quench on a learned NEP in LAMMPS, and an anneal on PET-MAD-S 1.6, 6 runs (97 to 102 atoms): 702 to 961 s each on 4 vCPUs (AMD EPYC, Intel Xeon).", "r²SCAN+rVV10 relaxation in VASP, 6 runs (97 to 102 atoms): 919 to 2,046 s each on 16 vCPUs (AMD EPYC, Intel Xeon).", "r²SCAN response to a field in VASP, 4 runs (97 to 102 atoms): 1,541 to 2,308 s each on 16 vCPUs (AMD EPYC, Intel Xeon).", "r²SCAN+rVV10 force constants in VASP, 4 runs (97 to 102 atoms): 533 to 855 s each on 16 vCPUs (AMD EPYC, Intel Xeon).", "r²SCAN+rVV10 elastic constants in VASP, 6 runs (97 to 102 atoms): 660 to 1,743 s each on 16 vCPUs (AMD EPYC, Intel Xeon).", "HSE06 levels in VASP, 4 runs (97 to 102 atoms): 134 to 213 s each on 16 vCPUs (AMD EPYC, Intel Xeon).", "r²SCAN optical spectrum in VASP, 4 runs (97 to 102 atoms): 470 to 719 s each on 16 vCPUs (AMD EPYC, Intel Xeon)."]}